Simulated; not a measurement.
{"material": "amorphous Co₈₄B₁₆", "nominal_atomic_percent": {"B": 16.0, "Co": 84.0}, "how_its_cells_were_made": "The learned potential PET-OMat-S 1.0 cooled 4 melts of about 100 atoms (starting temperature 2400 to 2600 K) at 67 to 71 K/ps, with its pressure corrected to DFT's, to 45% of their starting temperature, and then to 300 K in a few ps. VASP, in r²SCAN at one k-point, with collinear spin from a ferromagnetic start, then relaxed each glass's atoms and volume at 0 K. So fast a quench leaves more disorder than a real glass has, and the composition may really crystallise or unmix.", "cell": "Number 3 of 4. One cell's values scatter about the glass's.", "atoms_in_the_cell": {"B": 16, "Co": 84}, "structure": {"method": "A learned potential's quench, relaxed in r²SCAN by VASP.", "cubic_cell_side_angstrom": 10.007, "positions_angstrom": {"B": [[8.24, 6.74, 7.24], [2.99, 8.33, 4.24], [1.29, 7.69, 6.52], [7.63, 3.31, 0.45], [2.33, 5.23, 8.7], [5.91, 3.39, 3.3], [8.25, 0.53, 3.34], [5.93, 9.22, 1.61], [1.3, 1.9, 1.34], [2.01, 5.28, 3.3], [3.55, 1.56, 6.79], [9.51, 6.82, 4.18], [5.5, 9.48, 6.72], [8.43, 4.15, 7.18], [4.68, 2.25, 9.56], [0.83, 2.42, 7.96]], "Co": [[8.16, 6.49, 2.53], [2.43, 7.39, 8.38], [9.53, 5.58, 5.98], [9.4, 2.49, 3.56], [6.36, 7.85, 3.43], [3.36, 0.38, 4.5], [7.66, 6.62, 4.87], [3.68, 6.65, 3.22], [2.62, 9.55, 9.18], [1.56, 8.81, 2.84], [1.38, 3.51, 9.84], [3.27, 7.33, 5.98], [4.76, 5.27, 1.33], [6.78, 7.92, 6.62], [9.73, 4.95, 3.57], [6.03, 5.44, 3.29], [1.43, 6.77, 4.53], [0.38, 4.48, 7.98], [9.27, 0.92, 7.36], [2.53, 3.58, 7.19], [0.49, 8.65, 0.16], [1.62, 1.54, 3.55], [6.55, 6.89, 8.86], [2.82, 1.8, 8.68], [8.9, 2.83, 8.78], [4.62, 1.81, 3.11], [3.31, 5.09, 5.09], [9.62, 2.94, 6.16], [0.09, 6.98, 7.98], [3.16, 9.58, 6.81], [7.46, 9.73, 5.27], [2.5, 5.26, 1.27], [5.64, 3.16, 1.21], [1.79, 5.71, 6.72], [7.73, 3.79, 2.51], [2.5, 0.27, 1.33], [3.43, 2.67, 5.12], [2.52, 7.63, 0.99], [9.32, 8.08, 5.94], [3.78, 4.02, 9.43], [5.34, 6.34, 5.34], [7.17, 2.6, 6.78], [5.34, 1.15, 5.73], [7.1, 2.05, 4.34], [4.87, 0.78, 0.92], [4.32, 5.32, 7.33], [4.72, 7.98, 7.75], [4.93, 8.69, 5.01], [0.5, 6.83, 2.16], [6.19, 4.25, 8.93], [4.11, 8.96, 2.58], [4.82, 0.49, 8.36], [6.79, 5.3, 6.86], [7.09, 5.27, 0.79], [8.42, 5.37, 8.79], [7.09, 0.33, 7.55], [0.85, 9.34, 7.67], [6.59, 9.26, 9.64], [6.15, 0.13, 3.35], [3.22, 2.6, 1.24], [1.59, 1.42, 6.25], [7.35, 1.37, 1.64], [3.82, 4.03, 3.08], [4.23, 6.34, 9.46], [7.83, 4.2, 4.89], [4.44, 8.58, 0.11], [8.58, 7.25, 0.28], [8.61, 0.41, 9.79], [0.73, 1.09, 9.55], [1.33, 3.76, 4.84], [6.65, 1.87, 9.3], [9.96, 0.41, 2.04], [9.43, 4.83, 1.08], [1.26, 3.61, 2.38], [5.48, 3.82, 5.28], [9.4, 2.53, 1.11], [1.35, 9.24, 5.17], [7.94, 9.0, 1.75], [6.04, 7.23, 1.24], [4.89, 2.88, 7.51], [9.17, 8.69, 3.66], [0.87, 6.13, 9.88], [9.57, 0.71, 5.0], [8.49, 8.6, 8.28]]}}, "density": {"method": "The volume that VASP's r²SCAN gave after the learned potential's quench.", "known_error": "Against 31 measured amorphous metals it was 3% high on average, and its root-mean-square error in a change was 9%.", "g_per_cm3": 8.49}}